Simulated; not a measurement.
{"formula": "Y(SeO3)F", "space_group": "P2_1/m", "property": "point defect", "of": {"defect": "Cr on Y's site"}, "method": {"name": "DD-RSH-CAM supercell at one k-point, with the atoms held where r²SCAN left them after a search in PBEsol, and corrected for its size", "program": "VASP 6.6.1, with our DFT code for the band gap and the permittivities, and pydefect 0.10.1 for the correction", "known_error": "Only four levels of V to Ni in semiconductors were checked, which were 0.5 eV from measured ones on average and up to 1.2."}, "notes": ["Charges from +3 to −3 were calculated, in a supercell of 48 atoms whose images lie 9.6 Å apart. There, at one mean-value k-point, away from Γ, VASP relaxed 44 defect structures with PBEsol, and then, with r²SCAN, the best at each charge that the defect held. A relaxation stops, often at its first step in the second functional, once it is predicted to gain under 4 meV more in the first or 8 meV in the second, and that gain is counted. One that runs out of steps may have up to 50 meV left. The size correction (after Kumagai and Oba) uses a static permittivity of 4.9 to 10.1 by axis.", "Only the nearest neighbours are listed, so longer bonds may be left out.", "The remaining notes are on the crystal's structure and ground state.", "A real form can lie above another if it is made at high pressure or temperature. DFT can also misrank two forms, as r²SCAN puts rutile above anatase, and hcp Co above bcc.", "The gap in r²SCAN is typically 20 to 30% too narrow, by our tests."], "caution": "Some of these results are doubtful; see the notes after them.", "values": {"stable_charges": null, "transition_levels": null}, "structure": {"cell": {"a": 4.387, "b": 7.013, "c": 6.562, "beta": 95.62}, "sites": [["Y", "2e", 0.0397, 0.25, 0.1326], ["Se", "2e", 0.8175, 0.25, 0.6486], ["O", "2e", 0.0777, 0.25, 0.4796], ["O", "4f", 0.0564, 0.574, 0.1806], ["F", "2e", 0.5392, 0.25, 0.1412]], "relaxed_in": "r²SCAN", "starting_structure": "a calculated one from the Materials Project"}, "ground_state": {"method": "r²SCAN", "program": "our DFT code", "energy_above_hull_meV_per_atom": 11, "magnetic_order": "none"}, "notes_on_the_results": {"notes": ["The defect's levels aren't settled, since at a charge of +3 the whole cell rearranged. Started from the same rearrangement, the perfect supercell gains nothing that matters in PBEsol, so the rearrangement is the defect's own, and reaches too far for this cell. The study goes on without counting those runs of the defect, so none of the numbers below is settled.", "VASP then ran DD-RSH-CAM on eight of the defect's structures and on the perfect cell, with the atoms held. Those are the states that were stable in r²SCAN or might become so, with any other spin that lay lowest in PBEsol but that neither of the two could hold, and the hybrid hasn't tested any other charge. The valence-band top is the perfect cell's highest level, moved by r²SCAN's step from its k-point to the true top, and the gap of 7.7 eV is DD-RSH-CAM's by our DFT code. DD-RSH-CAM's share of exact exchange falls from 100% at short range to 36% at long range, which is the inverse of the crystal's electronic permittivity, and is half way between at 0.4 Å.", "As the Fermi level rises through the gap, the defect's charge goes from +2 to +1, then 0, then −1, then −2. (+2/+1) lies 0.21 eV above the valence-band top and 7.46 eV below the conduction-band bottom. (+1/0) lies 0.47 eV above the valence-band top and 7.20 eV below the conduction-band bottom. (0/−1) lies 4.27 eV above the valence-band top and 3.39 eV below the conduction-band bottom. (−1/−2) lies 6.20 eV above the valence-band top and 1.46 eV below the conduction-band bottom.", "Counting from the valence-band top, the study from r²SCAN's energies, in HSE06's gap of 5.5 eV, has (+2/+1) at 0.40 eV; (+1/0) at 0.56 eV; (0/−1) at 3.84 eV; (−1/−2) at 4.43 eV. That puts (+2/+1) 5.10 eV, (+1/0) 4.94 eV, (0/−1) 1.66 eV and (−1/−2) 1.07 eV below HSE06's conduction-band bottom.", "At a charge of +2, with one unpaired electron and 96% of the atoms' spin on one Cr and one O, it has 4 O at 1.59 to 2.14 Å and 2 F at 1.90 to 1.94 Å, where Y had 2 F at 2.19 Å and 5 O at 2.27 to 2.40 Å (of which 1 O is now 3.64 Å away), and lies 0.3 Å off the site, and 2 O atoms have moved 1.3 Å off their sites. At a charge of +1, with two unpaired electrons and 76% of the atoms' spin on one Cr, it has 4 O at 1.82 to 2.06 Å and 2 F at 1.89 to 1.93 Å, where Y had 2 F at 2.19 Å and 5 O at 2.27 to 2.40 Å (of which 1 O is now 3.63 Å away), and 2 O atoms have moved 1.0 to 1.3 Å off their sites. At a charge of 0, with three unpaired electrons and 98% of the atoms' spin on one Cr, it has 2 F at 1.96 Å and 4 O at 1.98 to 2.16 Å, where Y had 2 F at 2.19 Å and 5 O at 2.27 to 2.40 Å (of which 1 O is now 3.29 Å away), and one O atom has moved 0.8 Å away from the defect's site. At a charge of −1, with four unpaired electrons and 98% of the atoms' spin on one Cr, it has 2 F at 2.04 to 2.08 Å and 3 O at 2.11 to 2.25 Å, where Y had 2 F at 2.19 Å and 5 O at 2.27 to 2.40 Å (of which 2 O are now 2.72 Å away). At a charge of −2, with five unpaired electrons and 81% of the atoms' spin on one Cr, it has 2 F at 2.01 Å and 4 O at 2.19 to 2.49 Å, where Y had 2 F at 2.19 Å and 5 O at 2.27 to 2.40 Å (of which 1 O is now 2.62 Å away).", "At a charge of +2, DD-RSH-CAM leaves a force of 5.6 eV/Å, net of any in the perfect cell, on an atom, so that state might gain up to some tenths of an eV by relaxing.", "At a charge of +3 and −3 at least one starting structure didn't settle, or rearranged the whole cell, and is left out. Where Cr has a partly filled d or f shell, its levels are less sure, since its structures and spins come from semilocal functionals, and a hybrid too can misplace such a shell. That near the valence-band top, and at so high a charge, (+2/+1) may not lie in the gap at all, given the error of the correction for the cell's size.", "These further numbers aren't settled. Another state at a charge of +3 isn't counted, since the whole cell rearranged. If it is counted, then by DD-RSH-CAM's own states, at +3, +2, +1, 0, −1, −2 and −3, the uncounted state at a charge of +3 misses being stable by 2.07 eV.", "The remaining notes are on the crystal's structure and ground state.", "Another structure of this formula, one from the Materials Project in space group P2_1/c, lies 7 meV per atom below the crystal."]}, "run_times": {"this_property": ["Our DFT code, r²SCAN DFPT permittivity and Born charges with their ground state (12 atoms, 48 k-points, further k-points of its own for the field's response): 23 s on 4 vCPUs (Intel Xeon).", "Our DFT code, RPA@r²SCAN dielectric matrix at one q-point with its ground state (12 atoms, 2 k-points, 838 empty bands, 150 eV screening cutoff): 14 s on 16 vCPUs (Intel Xeon).", "Our DFT code, DD-RSH-CAM single point (12 atoms, 24 k-points): 31 s on 16 vCPUs (Intel Xeon).", "Our DFT code, DD-RSH-CAM's screened stand-in single point with band energies (12 atoms, 24 k-points, bands at 3 k-points): 68 s on 16 vCPUs (Intel Xeon).", "Our DFT code, r²SCAN single point (12 atoms, 48 k-points): 6 s on 4 vCPUs (Intel Xeon 6975P-C).", "Our DFT code, HSE06 single point with band energies (12 atoms, 24 k-points, bands at 3 k-points): 42 s on 16 vCPUs (Intel Xeon).", "Our DFT code, r²SCAN single point with band energies (12 atoms, 84 k-points, bands at 4 k-points): 10 s on 4 vCPUs (Intel Xeon 6975P-C).", "Our DFT code, r²SCAN DFPT Γ-point phonons, permittivity and Born charges with their ground state (12 atoms, 48 k-points, further k-points of its own for the field's response): 40 s on 4 vCPUs (AMD EPYC 9R45).", "pydefect, finite-size charge corrections, 57 runs: 2 to 5 s each on 4 vCPUs, summing to 2.5 min.", "Its runs, timed or not, include those on the perfect crystal, and the semilocal search for the defect's structures."]}}